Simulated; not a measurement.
{"pair": "Mn–Pb", "atomic_numbers": [25, 82], "series": ["Short-range repulsion between Mn and another atom", "Short-range repulsion between Pb and another atom"], "about": "The energy of two neutral atoms as they're pushed together, over that of the separate atoms in the same method. It sets how an ion scatters and slows in plasma etching, sputtering and implantation. Each value is that of the lowest electronic state found with the nuclei at rest. A real collision can be too fast to stay in that state, and can eject electrons, and in a solid the neighbours change the last few eV.", "method": "All-electron calculations in PySCF, spin-unrestricted, with scalar relativity (spin-free X2C), Gaussian nuclei, density fitting and no spin–orbit coupling. The basis is Dyall's uncontracted all-electron triple-zeta one, to which we added even-tempered diffuse functions, and d and f functions in its gaps. It has no counterpoise correction. Of the functionals, r²SCAN is the main one, and only ωB97M-V has a term for dispersion.", "search": "At each distance r²SCAN searched the spins and the numbers of filled σ, π, δ and φ orbitals, in the like double-zeta basis, with real orbitals and the symmetry C2v. It moved one electron at a time, tried the neighbouring distances' configurations and orbitals, and tried opposite spins on the two atoms. The other methods ranked up to twelve of its configurations within 2 eV of its lowest, in that basis. Its own lowest few and each of theirs were then run in the triple-zeta basis, where each method gives its lowest. They all start from r²SCAN's orbitals, so they can miss a state that it puts higher or lacks, as where Hartree–Fock would part the two spins further, or slide into another of the same symmetry. No solution's stability was tested, so one may be a saddle point, and too high. For each free atom, up to eight within 2 eV were run in every method. A d-block atom was also run from every high-spin filling of its s and d orbitals, and of their hybrids. Under about 100 eV, Hartree–Fock then made a like search of its own for the pair, and gives the lower of its two results. MP2 and CCSD(T) weren't run on that search's states.", "correlated_methods": "CCSD(T) is unrestricted MP2 in the triple-zeta basis, plus the difference between CCSD(T) and MP2 in the double-zeta one, without its highest empty orbitals. For the pair it's the lowest over the configurations that are lowest in r²SCAN, ωB97M-V or MP2. A run with an amplitude over 0.6 has broken down, and isn't counted, for the pair or for an atom. CCSD(T) also needs the same Hartree–Fock determinant in both bases. So under 100 eV it isn't given where a jump in the difference between their MP2 correlation energies suggests otherwise, as at about 0.2% of points. MP2 and CCSD(T) correlate the outer 21 of the 107 electrons, and are given only at distances where a gap still lies between those and the rest. In MP2 tests of four heavy pairs that freeze shallow shells, that raised the repulsion by up to 4% at 20 to 110 eV, and by up to 16% at a few eV.", "formulas": "ZBL, Kr–C and Molière aren't calculations of this pair. They're the general screened Coulomb formulas that simulators of sputtering and implantation use, with the last two on Firsov's screening length, as in SDTrimSP's manual (Mutzke et al., report IPP 2019-02).", "numerical_checks": "A sample of 89 pairs was searched again, about twice as widely. Atoms with open d shells are the hardest to search, and there is one such atom in 39 of those pairs, and two in 14. Of the sample's 1845 distances, the second search was over 0.05 eV lower at 5 (at worst by 0.08 eV, for Mg–La at 2.2 Å, or 4% of its energy of 2.11 eV), and the first at 4 (at worst by 0.12 eV, for Br–Zr at 2 Å, or 7.1% of its energy of -1.67 eV). At 24 test geometries of 12 pairs, a much finer grid, exact integrals on the same density, and dropping fewer nearly dependent functions each moved r²SCAN's repulsion by at most 0.004 eV, and at most 0.7%.", "lab_check": "This sort of pair hasn't been checked against measurements, which we have only for pairs of noble gases. Pairs of noble gases missed our check against 26 curves of 14 pairs, which were fitted to the scattering of fast beams between 1954 and 1974, and mostly come from one review (Leonas, Sov. Phys. Usp. 15, 266 (1973)). At the middles of those curves, from 0.4 to 78 eV, r²SCAN's closest approach is off by a mean 5.4% (the mark was 5%, the signed mean is +3.7% and the worst 13%), CCSD(T)'s by 5.4% and the ZBL formula's by 9.7%. In its changes between pairs, of a mean 0.61 Å, r²SCAN is off by 21% (the mark was a third), with the right sign in 219 of the 222 over 0.1 Å.", "doubts": ["All the methods lack spin–orbit coupling, which is strong in Pb. In rough tests of six pairs with W, Pt, Pb or Bi (smeared r²SCAN without spin, in the double-zeta basis), it raised the repulsion by 8 to 48% at 2 to 5 eV, and moved it by up to 5% near 35 eV, and by at most 0.6% over 200 eV. So the last few eV are probably too low, and the free atom's spin needn't be the real one's."], "free_atoms_in_r²SCAN": {"Mn": {"spin": 5, "highest_filled_level_eV": -4.55}, "Pb": {"spin": 2, "highest_filled_level_eV": -4.2}}, "energies_eV": [{"distance_Å": 0.35, "r²SCAN": 7427.9, "LDA": 7408.0, "PBE0": 7422.9, "ωB97M-V": 7427.2, "Hartree–Fock": 7437.0, "MP2": 7431.6, "CCSD(T)": 7432.3, "ZBL": 8043.5, "Kr–C": 7313.6, "Molière": 8253.1}, {"distance_Å": 0.4, "r²SCAN": 5068.1, "LDA": 5052.1, "PBE0": 5064.4, "ωB97M-V": 5067.8, "Hartree–Fock": 5075.2, "ZBL": 5557.4, "Kr–C": 5012.5, "Molière": 5915.0}, {"distance_Å": 0.45, "r²SCAN": 3584.2, "LDA": 3570.5, "PBE0": 3581.4, "ωB97M-V": 3584.4, "Hartree–Fock": 3591.3, "ZBL": 3947.7, "Kr–C": 3527.4, "Molière": 4330.5}, {"distance_Å": 0.5, "r²SCAN": 2601.6, "LDA": 2589.6, "PBE0": 2599.5, "ωB97M-V": 2602.3, "Hartree–Fock": 2609.4, "ZBL": 2868.1, "Kr–C": 2537.2, "Molière": 3220.4}, {"distance_Å": 0.6, "r²SCAN": 1412.3, "LDA": 1403.1, "PBE0": 1411.0, "ωB97M-V": 1413.3, "Hartree–Fock": 1420.1, "ZBL": 1595.5, "Kr–C": 1383.1, "Molière": 1841.0}, {"distance_Å": 0.7, "r²SCAN": 793.5, "LDA": 786.4, "PBE0": 792.8, "ωB97M-V": 794.6, "Hartree–Fock": 800.9, "ZBL": 935.5, "Kr–C": 795.1, "Molière": 1085.4}, {"distance_Å": 0.8, "r²SCAN": 471.2, "LDA": 465.3, "PBE0": 470.9, "ωB97M-V": 472.3, "Hartree–Fock": 479.0, "MP2": 473.0, "CCSD(T)": 473.7, "ZBL": 570.4, "Kr–C": 475.0, "Molière": 653.8}, {"distance_Å": 0.9, "r²SCAN": 294.8, "LDA": 289.5, "PBE0": 294.7, "ωB97M-V": 296.0, "Hartree–Fock": 303.2, "MP2": 296.6, "CCSD(T)": 297.6, "ZBL": 358.7, "Kr–C": 291.8, "Molière": 400.2}, {"distance_Å": 1.0, "r²SCAN": 191.3, "LDA": 186.8, "PBE0": 191.5, "ωB97M-V": 192.6, "Hartree–Fock": 199.5, "MP2": 193.0, "CCSD(T)": 194.2, "ZBL": 231.4, "Kr–C": 183.0, "Molière": 248.0}, {"distance_Å": 1.1, "r²SCAN": 126.2, "LDA": 122.5, "PBE0": 126.7, "ωB97M-V": 127.6, "Hartree–Fock": 134.2, "MP2": 127.6, "CCSD(T)": 128.9, "ZBL": 152.7, "Kr–C": 116.6, "Molière": 155.3}, {"distance_Å": 1.2, "r²SCAN": 84.28, "LDA": 80.36, "PBE0": 84.83, "ωB97M-V": 85.57, "Hartree–Fock": 92.08, "MP2": 86.27, "CCSD(T)": 86.72, "ZBL": 102.8, "Kr–C": 75.16, "Molière": 98.04}, {"distance_Å": 1.3, "r²SCAN": 56.0, "LDA": 52.62, "PBE0": 56.74, "ωB97M-V": 57.26, "Hartree–Fock": 62.56, "MP2": 57.06, "CCSD(T)": 58.12, "ZBL": 70.45, "Kr–C": 48.9, "Molière": 62.33}, {"distance_Å": 1.4, "r²SCAN": 36.97, "LDA": 33.9, "PBE0": 37.73, "ωB97M-V": 38.14, "Hartree–Fock": 42.56, "MP2": 37.88, "CCSD(T)": 38.75, "ZBL": 49.1, "Kr–C": 32.05, "Molière": 39.86}, {"distance_Å": 1.5, "r²SCAN": 24.3, "LDA": 21.73, "PBE0": 24.96, "ωB97M-V": 25.42, "Hartree–Fock": 29.17, "MP2": 26.23, "CCSD(T)": 25.74, "ZBL": 34.74, "Kr–C": 21.14, "Molière": 25.62}, {"distance_Å": 1.6, "r²SCAN": 15.57, "LDA": 13.24, "PBE0": 16.23, "ωB97M-V": 16.65, "Hartree–Fock": 19.99, "MP2": 17.43, "CCSD(T)": 16.88, "ZBL": 24.92, "Kr–C": 14.01, "Molière": 16.54}, {"distance_Å": 1.8, "r²SCAN": 5.785, "LDA": 3.988, "PBE0": 6.386, "ωB97M-V": 6.832, "Hartree–Fock": 9.327, "MP2": 7.487, "CCSD(T)": 6.983, "ZBL": 13.29, "Kr–C": 6.232, "Molière": 6.975}, {"distance_Å": 2.0, "r²SCAN": 1.236, "LDA": -0.182, "PBE0": 1.806, "ωB97M-V": 2.308, "Hartree–Fock": 4.065, "MP2": 2.764, "CCSD(T)": 2.391, "ZBL": 7.368, "Kr–C": 2.809, "Molière": 2.977}, {"distance_Å": 2.2, "r²SCAN": -0.79, "LDA": -1.893, "PBE0": -0.266, "ωB97M-V": 0.266, "Hartree–Fock": 1.439, "MP2": 0.547, "CCSD(T)": 0.297, "ZBL": 4.211, "Kr–C": 1.279, "Molière": 1.284}, {"distance_Å": 2.4, "r²SCAN": -1.594, "LDA": -2.448, "PBE0": -1.12, "ωB97M-V": -0.582, "Hartree–Fock": 0.155, "MP2": -0.433, "CCSD(T)": -0.594, "ZBL": 2.463, "Kr–C": 0.587, "Molière": 0.558}], "closest_approach": {"about": "The turning point of a head-on collision with that energy in the centre-of-mass frame, by interpolating each method's energies.", "values": [{"energy_eV": 1, "distance_Å": {"r²SCAN": 2.017, "LDA": 1.923, "PBE0": 2.06, "ωB97M-V": 2.107, "Hartree–Fock": 2.246, "MP2": 2.145, "CCSD(T)": 2.113, "ZBL": 2.75, "Kr–C": 2.263, "Molière": 2.26}, "formulas'_errors_in_%_of_r²SCAN's_distance": {"ZBL": 36.4, "Kr–C": 12.2, "Molière": 12.1}, "of_the_methods_but_Hartree–Fock": {"spread_in_%_of_r²SCAN's_distance": 11.0, "against_ZBL": "all stop the atoms closer together"}}, {"energy_eV": 3, "distance_Å": {"r²SCAN": 1.903, "LDA": 1.835, "PBE0": 1.931, "ωB97M-V": 1.957, "Hartree–Fock": 2.067, "MP2": 1.986, "CCSD(T)": 1.963, "ZBL": 2.326, "Kr–C": 1.983, "Molière": 1.998}, "formulas'_errors_in_%_of_r²SCAN's_distance": {"ZBL": 22.2, "Kr–C": 4.2, "Molière": 5.0}, "of_the_methods_but_Hartree–Fock": {"spread_in_%_of_r²SCAN's_distance": 7.9, "against_ZBL": "all stop the atoms closer together"}}, {"energy_eV": 10, "distance_Å": {"r²SCAN": 1.694, "LDA": 1.653, "PBE0": 1.708, "ωB97M-V": 1.717, "Hartree–Fock": 1.782, "MP2": 1.734, "CCSD(T)": 1.721, "ZBL": 1.895, "Kr–C": 1.683, "Molière": 1.716}, "formulas'_errors_in_%_of_r²SCAN's_distance": {"ZBL": 11.8, "Kr–C": -0.7, "Molière": 1.3}, "of_the_methods_but_Hartree–Fock": {"spread_in_%_of_r²SCAN's_distance": 4.8, "against_ZBL": "all stop the atoms closer together"}}, {"energy_eV": 30, "distance_Å": {"r²SCAN": 1.45, "LDA": 1.428, "PBE0": 1.456, "ωB97M-V": 1.459, "Hartree–Fock": 1.493, "MP2": 1.464, "CCSD(T)": 1.463, "ZBL": 1.544, "Kr–C": 1.416, "Molière": 1.464}, "formulas'_errors_in_%_of_r²SCAN's_distance": {"ZBL": 6.4, "Kr–C": -2.4, "Molière": 1.0}, "of_the_methods_but_Hartree–Fock": {"spread_in_%_of_r²SCAN's_distance": 2.5, "against_ZBL": "all stop the atoms closer together"}}, {"energy_eV": 100, "distance_Å": {"r²SCAN": 1.158, "LDA": 1.148, "PBE0": 1.159, "ωB97M-V": 1.161, "Hartree–Fock": 1.178, "MP2": 1.162, "CCSD(T)": 1.164, "ZBL": 1.207, "Kr–C": 1.135, "Molière": 1.196}, "formulas'_errors_in_%_of_r²SCAN's_distance": {"ZBL": 4.3, "Kr–C": -2.0, "Molière": 3.3}, "of_the_methods_but_Hartree–Fock": {"spread_in_%_of_r²SCAN's_distance": 1.4, "against_ZBL": "all stop the atoms closer together"}}, {"energy_eV": 300, "distance_Å": {"r²SCAN": 0.896, "LDA": 0.892, "PBE0": 0.896, "ωB97M-V": 0.897, "Hartree–Fock": 0.902, "MP2": 0.897, "CCSD(T)": 0.898, "ZBL": 0.94, "Kr–C": 0.894, "Molière": 0.96}, "formulas'_errors_in_%_of_r²SCAN's_distance": {"ZBL": 4.9, "Kr–C": -0.2, "Molière": 7.1}, "of_the_methods_but_Hartree–Fock": {"spread_in_%_of_r²SCAN's_distance": 0.7, "against_ZBL": "all stop the atoms closer together"}}, {"energy_eV": 1000, "distance_Å": {"r²SCAN": 0.659, "LDA": 0.657, "PBE0": 0.659, "ωB97M-V": 0.659, "Hartree–Fock": 0.66, "ZBL": 0.687, "Kr–C": 0.658, "Molière": 0.716}, "formulas'_errors_in_%_of_r²SCAN's_distance": {"ZBL": 4.3, "Kr–C": -0.2, "Molière": 8.7}, "of_the_methods_but_Hartree–Fock": {"spread_in_%_of_r²SCAN's_distance": 0.2, "against_ZBL": "all stop the atoms closer together"}}, {"energy_eV": 3000, "distance_Å": {"r²SCAN": 0.4775, "LDA": 0.4768, "PBE0": 0.4774, "ωB97M-V": 0.4775, "Hartree–Fock": 0.4779, "ZBL": 0.4928, "Kr–C": 0.4742, "Molière": 0.512}, "formulas'_errors_in_%_of_r²SCAN's_distance": {"ZBL": 3.2, "Kr–C": -0.7, "Molière": 7.3}, "of_the_methods_but_Hartree–Fock": {"spread_in_%_of_r²SCAN's_distance": 0.1, "against_ZBL": "all stop the atoms closer together"}}]}, "momentum_transfer_cross_section": {"about": "The classical scattering integral of 1 − cos θ over the impact area, at that energy in the centre-of-mass frame, by our own quadrature. A calculated curve counts only where it's positive, so the pair's attraction is left out. The nuclear stopping is the energy that the moving atom loses to one at rest, integrated over the impact area, and so is that area times half its loss in a head-on collision. It's for the elements' mean masses, and leaves out electronic stopping.", "values": [{"energy_eV": 100, "area_Å²": {"r²SCAN": 4.9, "LDA": 4.8, "PBE0": 4.91, "ωB97M-V": 4.92, "Hartree–Fock": 5.08, "MP2": 4.92, "CCSD(T)": 4.95, "ZBL": 5.3, "Kr–C": 4.63, "Molière": 5.07}, "formulas'_errors_in_%_of_r²SCAN's_area": {"ZBL": 8.2, "Kr–C": -5.5, "Molière": 3.5}, "nuclear_stopping": {"Mn on Pb": {"energy_in_the_laboratory_eV": 127, "eV_Å²": {"r²SCAN": 205.0, "ZBL": 222.0}}, "Pb on Mn": {"energy_in_the_laboratory_eV": 477, "eV_Å²": {"r²SCAN": 774.0, "ZBL": 838.0}}}}, {"energy_eV": 300, "area_Å²": {"r²SCAN": 3.03, "LDA": 3.0, "PBE0": 3.03, "ωB97M-V": 3.04, "Hartree–Fock": 3.09, "MP2": 3.04, "CCSD(T)": 3.05, "ZBL": 3.28, "Kr–C": 2.96, "Molière": 3.36}, "formulas'_errors_in_%_of_r²SCAN's_area": {"ZBL": 8.4, "Kr–C": -2.4, "Molière": 10.9}, "nuclear_stopping": {"Mn on Pb": {"energy_in_the_laboratory_eV": 380, "eV_Å²": {"r²SCAN": 381.0, "ZBL": 413.0}}, "Pb on Mn": {"energy_in_the_laboratory_eV": 1431, "eV_Å²": {"r²SCAN": 1440.0, "ZBL": 1560.0}}}}, {"energy_eV": 1000, "area_Å²": {"r²SCAN": 1.66, "LDA": 1.65, "PBE0": 1.65, "ωB97M-V": 1.66, "Hartree–Fock": 1.66, "ZBL": 1.81, "Kr–C": 1.66, "Molière": 1.95}, "formulas'_errors_in_%_of_r²SCAN's_area": {"ZBL": 9.5, "Kr–C": 0.2, "Molière": 17.9}, "nuclear_stopping": {"Mn on Pb": {"energy_in_the_laboratory_eV": 1265, "eV_Å²": {"r²SCAN": 694.0, "ZBL": 760.0}}, "Pb on Mn": {"energy_in_the_laboratory_eV": 4772, "eV_Å²": {"r²SCAN": 2620.0, "ZBL": 2870.0}}}}, {"energy_eV": 3000, "area_Å²": {"r²SCAN": 0.907, "LDA": 0.904, "PBE0": 0.906, "ωB97M-V": 0.907, "Hartree–Fock": 0.908, "ZBL": 0.971, "Kr–C": 0.896, "Molière": 1.06}, "formulas'_errors_in_%_of_r²SCAN's_area": {"ZBL": 7.1, "Kr–C": -1.1, "Molière": 17.0}, "nuclear_stopping": {"Mn on Pb": {"energy_in_the_laboratory_eV": 3795, "eV_Å²": {"r²SCAN": 1140.0, "ZBL": 1220.0}}, "Pb on Mn": {"energy_in_the_laboratory_eV": 14315, "eV_Å²": {"r²SCAN": 4300.0, "ZBL": 4610.0}}}}]}, "electronic_states": {"about": "In r²SCAN. The screening is the energy as a share of the bare nuclei's repulsion. The spin is the excess of electrons with one spin over those with the other, or 2S. Where S² is well over S(S + 1), the determinant mixes several spin states, and its spin needn't be the true ground state's. Other methods' spins are given where their lowest configuration's differs. A dipole is positive if the second atom's end is. The next configuration's energy is over the lowest's, and is given only where one that was run lies within 1 eV. It has to differ in its numbers of σ, π, δ or φ electrons, or of doubly filled orbitals.", "values": [{"distance_Å": 0.35, "screening": 0.0881, "electrons": "39 σ, 44 π, 20 δ, 4 φ", "spin": 1, "S²": 0.75, "highest_filled_level_eV": -2.32, "dipole_D": -0.74, "next_configuration_eV": 0.29, "starts_tried": 7}, {"distance_Å": 0.4, "screening": 0.0687, "electrons": "39 σ, 44 π, 20 δ, 4 φ", "spin": 1, "S²": 0.76, "highest_filled_level_eV": -2.78, "dipole_D": 0.56, "next_configuration_eV": 1.0, "starts_tried": 8}, {"distance_Å": 0.45, "screening": 0.0546, "electrons": "39 σ, 44 π, 20 δ, 4 φ", "spin": 1, "S²": 0.76, "highest_filled_level_eV": -3.57, "dipole_D": 1.16, "starts_tried": 6}, {"distance_Å": 0.5, "screening": 0.0441, "electrons": "39 σ, 44 π, 20 δ, 4 φ", "spin": 1, "S²": 0.75, "highest_filled_level_eV": -4.98, "dipole_D": -0.24, "starts_tried": 5}, {"distance_Å": 0.6, "screening": 0.0287, "electrons": "39 σ, 44 π, 20 δ, 4 φ", "spin": 1, "S²": 0.76, "highest_filled_level_eV": -4.75, "dipole_D": 1.25, "starts_tried": 7}, {"distance_Å": 0.7, "screening": 0.0188, "electrons": "39 σ, 44 π, 20 δ, 4 φ", "spin": 1, "S²": 0.77, "highest_filled_level_eV": -4.38, "dipole_D": 2.02, "starts_tried": 7}, {"distance_Å": 0.8, "screening": 0.0128, "electrons": "39 σ, 44 π, 20 δ, 4 φ", "spin": 1, "S²": 0.79, "highest_filled_level_eV": -4.3, "dipole_D": 2.55, "next_configuration_eV": 0.89, "starts_tried": 14}, {"distance_Å": 0.9, "screening": 0.00899, "electrons": "38 σ, 45 π, 20 δ, 4 φ", "spin": 1, "S²": 0.76, "highest_filled_level_eV": -4.01, "dipole_D": -1.7, "next_configuration_eV": 0.29, "starts_tried": 16}, {"distance_Å": 1.0, "screening": 0.00648, "electrons": "38 σ, 45 π, 20 δ, 4 φ", "spin": 3, "S²": 3.76, "highest_filled_level_eV": -4.54, "dipole_D": -2.3, "spin_in_other_methods": {"Hartree–Fock": 5, "MP2": 5}, "next_configuration_eV": 0.07, "starts_tried": 19}, {"distance_Å": 1.1, "screening": 0.0047, "electrons": "39 σ, 44 π, 20 δ, 4 φ", "spin": 5, "S²": 8.76, "highest_filled_level_eV": -4.7, "dipole_D": 1.38, "spin_in_other_methods": {"LDA": 3}, "next_configuration_eV": 0.36, "starts_tried": 23}, {"distance_Å": 1.2, "screening": 0.00343, "electrons": "39 σ, 44 π, 20 δ, 4 φ", "spin": 1, "S²": 2.04, "highest_filled_level_eV": -4.72, "dipole_D": -0.94, "spin_in_other_methods": {"Hartree–Fock": 5}, "next_configuration_eV": 0.28, "starts_tried": 49}, {"distance_Å": 1.3, "screening": 0.00247, "electrons": "40 σ, 44 π, 19 δ, 4 φ", "spin": 1, "S²": 1.82, "highest_filled_level_eV": -4.3, "dipole_D": -0.86, "spin_in_other_methods": {"Hartree–Fock": 7, "MP2": 5}, "next_configuration_eV": 0.02, "starts_tried": 52}, {"distance_Å": 1.4, "screening": 0.00175, "electrons": "40 σ, 44 π, 19 δ, 4 φ", "spin": 1, "S²": 1.78, "highest_filled_level_eV": -4.2, "dipole_D": -0.82, "spin_in_other_methods": {"Hartree–Fock": 7, "MP2": 5}, "next_configuration_eV": 0.26, "starts_tried": 44}, {"distance_Å": 1.5, "screening": 0.00123, "electrons": "41 σ, 44 π, 18 δ, 4 φ", "spin": 3, "S²": 4.48, "highest_filled_level_eV": -4.31, "dipole_D": 0.25, "spin_in_other_methods": {"Hartree–Fock": 5}, "next_configuration_eV": 0.01, "starts_tried": 33}, {"distance_Å": 1.6, "screening": 0.000844, "electrons": "41 σ, 44 π, 18 δ, 4 φ", "spin": 3, "S²": 4.45, "highest_filled_level_eV": -4.29, "dipole_D": 0.26, "next_configuration_eV": 0.06, "starts_tried": 33}, {"distance_Å": 1.8, "screening": 0.000353, "electrons": "41 σ, 44 π, 18 δ, 4 φ", "spin": 3, "S²": 4.55, "highest_filled_level_eV": -4.34, "dipole_D": -0.62, "next_configuration_eV": 0.36, "starts_tried": 34}, {"distance_Å": 2.0, "screening": 8.37e-05, "electrons": "41 σ, 44 π, 18 δ, 4 φ", "spin": 3, "S²": 4.9, "highest_filled_level_eV": -4.59, "dipole_D": -1.46, "next_configuration_eV": 0.88, "starts_tried": 27}, {"distance_Å": 2.2, "screening": -5.89e-05, "electrons": "41 σ, 44 π, 18 δ, 4 φ", "spin": 3, "S²": 5.21, "highest_filled_level_eV": -4.79, "dipole_D": -1.82, "next_configuration_eV": 0.73, "starts_tried": 28}, {"distance_Å": 2.4, "screening": -0.00013, "electrons": "41 σ, 44 π, 18 δ, 4 φ", "spin": 3, "S²": 5.44, "highest_filled_level_eV": -4.54, "dipole_D": -2.03, "next_configuration_eV": 0.59, "starts_tried": 28}]}, "convergence_with_the_basis": [{"distance_Å": 0.5, "r²SCAN_eV": {"double_zeta": 2649.2, "triple_zeta": 2601.6, "quadruple_zeta": 2596.9}, "triple_over_quadruple_in_%": 0.2}, {"distance_Å": 0.9, "r²SCAN_eV": {"double_zeta": 301.5, "triple_zeta": 294.8, "quadruple_zeta": 293.3}, "triple_over_quadruple_in_%": 0.5}, {"distance_Å": 1.5, "r²SCAN_eV": {"double_zeta": 24.63, "triple_zeta": 24.3, "quadruple_zeta": 24.24}, "triple_over_quadruple_in_%": 0.2}, {"distance_Å": 1.8, "r²SCAN_eV": {"double_zeta": 5.875, "triple_zeta": 5.785, "quadruple_zeta": 5.761}, "triple_over_quadruple_in_%": 0.4}], "against_VASP": {"about": "How close VASP's PAW files can come. These are other runs than those above: r²SCAN without spin and with Fermi smearing of 0.3 eV, for the pair and its atoms, so that both codes treat spin and occupations alike. The values are free energies. VASP had its PBE-made files, a cubic box of 11 Å and the stated cutoff. Its error is against PySCF with all electrons, and includes those of its frozen cores, its overlapping spheres, its cutoff and its box, and that of PySCF's basis. The box's reached 3.5% in tests with Cs, at 3 eV. VASP's error is given as a percentage only where the all-electron repulsion is over 3 eV. A null is a run that didn't converge or finish, as VASP's may not where its spheres overlap far.", "values": [{"distance_Å": 1.0, "all_electrons_eV": 186.5, "VASP_eV": {"Mn and Pb at 400 eV": 19.41, "Mn_pv and Pb_d at 400 eV": 92.88, "Mn_sv_GW and Pb_sv_GW at 900 eV": 227.5}, "error_in_%": {"Mn and Pb at 400 eV": -89.6, "Mn_pv and Pb_d at 400 eV": -50.2, "Mn_sv_GW and Pb_sv_GW at 900 eV": 22.0}}, {"distance_Å": 1.1, "all_electrons_eV": 122.0, "VASP_eV": {"Mn and Pb at 400 eV": 11.42, "Mn_pv and Pb_d at 400 eV": 58.62, "Mn_sv_GW and Pb_sv_GW at 900 eV": 138.1}, "error_in_%": {"Mn and Pb at 400 eV": -90.6, "Mn_pv and Pb_d at 400 eV": -51.9, "Mn_sv_GW and Pb_sv_GW at 900 eV": 13.2}}, {"distance_Å": 1.2, "all_electrons_eV": 79.7, "VASP_eV": {"Mn and Pb at 400 eV": 7.367, "Mn_pv and Pb_d at 400 eV": 40.27, "Mn_sv_GW and Pb_sv_GW at 900 eV": 85.13}, "error_in_%": {"Mn and Pb at 400 eV": -90.8, "Mn_pv and Pb_d at 400 eV": -49.5, "Mn_sv_GW and Pb_sv_GW at 900 eV": 6.8}}, {"distance_Å": 1.3, "all_electrons_eV": 51.5, "VASP_eV": {"Mn and Pb at 400 eV": 5.341, "Mn_pv and Pb_d at 400 eV": 29.45, "Mn_sv_GW and Pb_sv_GW at 900 eV": 53.24}, "error_in_%": {"Mn and Pb at 400 eV": -89.6, "Mn_pv and Pb_d at 400 eV": -42.8, "Mn_sv_GW and Pb_sv_GW at 900 eV": 3.4}}, {"distance_Å": 1.4, "all_electrons_eV": 32.78, "VASP_eV": {"Mn and Pb at 400 eV": 4.222, "Mn_pv and Pb_d at 400 eV": 21.87, "Mn_sv_GW and Pb_sv_GW at 900 eV": 33.31}, "error_in_%": {"Mn and Pb at 400 eV": -87.1, "Mn_pv and Pb_d at 400 eV": -33.3, "Mn_sv_GW and Pb_sv_GW at 900 eV": 1.6}}, {"distance_Å": 1.5, "all_electrons_eV": 20.49, "VASP_eV": {"Mn and Pb at 400 eV": 3.356, "Mn_pv and Pb_d at 400 eV": 15.82, "Mn_sv_GW and Pb_sv_GW at 900 eV": 20.66}, "error_in_%": {"Mn and Pb at 400 eV": -83.6, "Mn_pv and Pb_d at 400 eV": -22.8, "Mn_sv_GW and Pb_sv_GW at 900 eV": 0.8}}, {"distance_Å": 1.6, "all_electrons_eV": 12.36, "VASP_eV": {"Mn and Pb at 400 eV": 2.433, "Mn_pv and Pb_d at 400 eV": 10.77, "Mn_sv_GW and Pb_sv_GW at 900 eV": 12.46}, "error_in_%": {"Mn and Pb at 400 eV": -80.3, "Mn_pv and Pb_d at 400 eV": -12.8, "Mn_sv_GW and Pb_sv_GW at 900 eV": 0.8}}, {"distance_Å": 1.8, "all_electrons_eV": 3.216, "VASP_eV": {"Mn and Pb at 400 eV": 0.386, "Mn_pv and Pb_d at 400 eV": 3.297, "Mn_sv_GW and Pb_sv_GW at 900 eV": 3.284}, "error_in_%": {"Mn and Pb at 400 eV": -88.0, "Mn_pv and Pb_d at 400 eV": 2.5, "Mn_sv_GW and Pb_sv_GW at 900 eV": 2.1}}, {"distance_Å": 2.0, "all_electrons_eV": -0.808, "VASP_eV": {"Mn and Pb at 400 eV": -1.448, "Mn_pv and Pb_d at 400 eV": -0.712, "Mn_sv_GW and Pb_sv_GW at 900 eV": -0.767}}, {"distance_Å": 2.2, "all_electrons_eV": -2.387, "VASP_eV": {"Mn and Pb at 400 eV": -2.526, "Mn_pv and Pb_d at 400 eV": -2.334, "Mn_sv_GW and Pb_sv_GW at 900 eV": -2.358}}]}, "run_times": ["a free atom's levels in PySCF, in r²SCAN and then Hartree–Fock, to choose its frozen core, 2 runs (1 atoms): 7 to 9 s each on 16 vCPUs (AMD EPYC).", "all-electron runs of a free atom in PySCF: a search of its configurations in r²SCAN, and then LDA, PBE0, ωB97M-V, Hartree–Fock, MP2 and CCSD(T), 2 runs (1 atoms): 27 to 84 s each on 16 vCPUs (AMD EPYC).", "all-electron runs of the pair at each distance in PySCF: a search of its configurations in r²SCAN, and then LDA, PBE0, ωB97M-V, Hartree–Fock, MP2 and CCSD(T) (2 atoms): 7,865 s on 32 vCPUs (AMD EPYC).", "a search of the pair's configurations, in all-electron Hartree–Fock in PySCF (2 atoms): 4,806 s on 32 vCPUs (AMD EPYC).", "all-electron runs of a free atom in PySCF, from each high-spin filling of its s and d orbitals: r²SCAN, LDA, PBE0, ωB97M-V, Hartree–Fock, MP2 and CCSD(T) (1 atoms): 72 s on 16 vCPUs (AMD EPYC).", "all-electron r²SCAN single points without spin in PySCF, of the pair and its atoms (2 atoms): 353 s on 16 vCPUs (AMD EPYC)."]}